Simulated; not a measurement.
{"series": "Liners between two crystals of NiSi(010)", "what_changes": "the liner, which is one sheet, a film of about 1 nm, or a few such films", "about": "These values are gathered from the members' own records, and the series may have further members that aren't given here. A pair of members is compared in the methods that have both. The methods disagree on it if two put it in opposite orders, each by more than any stated margin, and it's otherwise too close to tell if one is within that margin. Signs are counted likewise. A percentage is null where the mean size is within the margin. Agreement between methods doesn't show that they're right.", "quantities": [{"quantity": "the specific resistance at 300 K, in fΩ m²", "methods_and_checks": [{"for": ["4 atomic planes of Mo(110)", "4 atomic planes of Ru(0001)", "4 atomic planes of Ta(110)", "4 atomic planes of Ti(0001)", "4 atomic planes of TiN(001)", "7 atomic planes of N-terminated TiN(111)", "7 atomic planes of N-terminated rock-salt TaN(111)", "7 atomic planes of Ta-terminated rock-salt TaN(111)", "7 atomic planes of Ti-terminated TiN(111)", "one sheet of graphene", "one sheet of h-BN"], "about": "Landauer transmission at zero bias between perfect leads, by plane-wave DFT, with every method on one structure. The value is 1/G − (1/G₁ + 1/G₂)/2, where G₁ and G₂ are the ballistic conductances of the two leads alone. This method missed its lab check. On sharp joins of 27 pairs of elemental metals, the main method differed from the resistances measured in cold, mostly sputtered multilayers by a factor of 1.8 on average, with 16 too high, and several off by over threefold. A magnet counted by a quarter of the sum of its two spins' resistances. Without the 4 pairs that mix most in those samples the mean factor was 1.6. Where two pairs' measurements differ by over 75%, it ordered them rightly 83% of the time. Through a layer of h-BN it was many orders of magnitude under the one measurement, whose transferred sheet may not have been in clean contact. We found no usable measurement for a conducting liner, a residue or a compound's join."}, {"for": ["about 10 Å of melt-quenched TaN", "about 10 Å of melt-quenched TiN"], "about": "Landauer transmission at zero bias between perfect leads, by plane-wave DFT, with every method on one structure. The value is 1/G − (1/G₁ + 1/G₂)/2, where G₁ and G₂ are the ballistic conductances of the two leads alone. Each quenched film is another random sample. In our first ten, a film's three samples spanned a median 19% in resistance, and 5% (but up to 42%) in rigid work. So a difference of that size between members may be chance, however well the methods agree on it. This method missed its lab check. On sharp joins of 27 pairs of elemental metals, the main method differed from the resistances measured in cold, mostly sputtered multilayers by a factor of 1.8 on average, with 16 too high, and several off by over threefold. A magnet counted by a quarter of the sum of its two spins' resistances. Without the 4 pairs that mix most in those samples the mean factor was 1.6. Where two pairs' measurements differ by over 75%, it ordered them rightly 83% of the time. Through a layer of h-BN it was many orders of magnitude under the one measurement, whose transferred sheet may not have been in clean contact. We found no usable measurement for a conducting liner, a residue or a compound's join."}], "members": [{"member": "4 atomic planes of Mo(110)", "note": "3:13:3 cells of NiSi:Mo:NiSi, with their closest rows 1° apart and strains of up to 3.3%. Other forms, in r²SCAN: 2.85 (0.01 J/m² higher).", "r²SCAN": 2.83, "PBEsol": 2.72, "LAK": 2.96}, {"member": "4 atomic planes of Ru(0001)", "note": "3:13:3 cells of NiSi:Ru:NiSi, with their closest rows 3° apart and strains of up to 2.8%.", "r²SCAN": 3.0, "PBEsol": 2.93, "LAK": 3.01}, {"member": "4 atomic planes of Ta(110)", "note": "3:11:3 cells of NiSi:Ta:NiSi, with their closest rows 7° apart and strains of up to 1.1%. Other forms, in r²SCAN: 3.55 (0.03 J/m² higher).", "r²SCAN": 3.31, "PBEsol": 3.15, "LAK": 3.31}, {"member": "4 atomic planes of Ti(0001)", "note": "1:4:1 cells of NiSi:Ti:NiSi, with their closest rows 13° apart and strains of up to 3.4%. The Ti is partly rebuilt, with its atoms 0.9 Å from its crystal's sites on average, and up to 1.2 Å. r²SCAN's resistance is with spin, and with moments of up to 0.8 μB at or near the film. Without spin the same structure has 4.08 fΩ m² (26% less). PBEsol and LDA lost those moments, which may be an artefact of r²SCAN, so the value without spin is the one to compare across methods. In PBEsol and LDA: some or all of the moments that the run started with faded. The largest moment between the leads is 0.8 μB in r²SCAN, 0.0 μB in PBEsol and 0.0 μB in LDA.", "r²SCAN": 5.54, "PBEsol": 3.32, "LDA": 3.19}, {"member": "4 atomic planes of TiN(001)", "note": "5:16:5 cells of NiSi:TiN:NiSi, with their closest rows of metal or Si atoms 3° apart and strains of up to 3.0%. The lower NiSi is distorted. In each repeat 1 Ni site, 1.7 Å beneath its perfect face, has no such atom within 0.8 Å. The nearest Ni to it is 0.82 Å away, and 0.8 Å further out. The upper NiSi is distorted. In each repeat 1 Ni site, 1.7 Å beneath its perfect face, has no such atom within 0.8 Å. The nearest Ni to it is 0.81 Å away, and 0.8 Å further out. Other forms, in r²SCAN: 3.72 (0.00 J/m² higher), 3.86 (0.06 J/m² higher, the lowest with whole leads) and 3.64 (0.09 J/m² higher, with whole leads).", "r²SCAN": 3.98, "PBEsol": 3.73, "LAK": 4.15}, {"member": "7 atomic planes of N-terminated TiN(111)", "note": "4:15:4 cells of NiSi:TiN:NiSi, with their closest rows of metal or Si atoms 5° apart and strains of up to 3.7%. In r²SCAN, PBEsol and LAK: a crystal's potential in the slab strays from its bulk's by over 0.15 eV somewhere, so the slab may be too short. Other forms, in r²SCAN: 4.83 (0.04 J/m² higher).", "r²SCAN": 4.78, "PBEsol": 4.37, "LAK": 4.98}, {"member": "7 atomic planes of N-terminated rock-salt TaN(111)", "note": "3:10:3 cells of NiSi:TaN:NiSi, with their closest rows of metal or Si atoms 7° apart and strains of up to 2.3%. At the TaN's face with the lower NiSi, 1 of the outer plane's 10 Ta atoms in a repeat lies 1.1 Å out from its site, beyond the outer N plane's mean height. At the TaN's face with the upper NiSi, 1 of the outer plane's 10 Ta atoms in a repeat lies 1.1 Å out from its site, beyond the outer N plane's mean height. The TaN is partly rebuilt, with its atoms 0.3 Å from its crystal's sites on average, and up to 1.1 Å. Other forms, in r²SCAN: 9.72 (0.23 J/m² higher, the lowest with whole crystals) and 8.32 (0.24 J/m² higher, with whole crystals).", "r²SCAN": 8.05, "PBEsol": 6.74, "LAK": 8.81}, {"member": "7 atomic planes of Ta-terminated rock-salt TaN(111)", "note": "3:10:3 cells of NiSi:TaN:NiSi, with their closest rows of metal or Si atoms 7° apart and strains of up to 2.3%. Other forms, in r²SCAN: 3.52 (0.02 J/m² higher). These values are for the TaN's ideal Ta face. The lowest form that we found with N moved out from beneath such a face (2 N at the lower face and 2 N at the upper face, where each plane has 10 sites) is 0.12 J/m² lower in r²SCAN (1.4% of the two interfaces' summed works). Single points by PBEsol find no clear gain. Its resistance in fΩ m² is 4.66 in r²SCAN, 4.29 in PBEsol and 4.96 in LAK.", "r²SCAN": 3.49, "PBEsol": 3.4, "LAK": 3.54}, {"member": "7 atomic planes of Ti-terminated TiN(111)", "note": "4:15:4 cells of NiSi:TiN:NiSi, with their closest rows of metal or Si atoms 5° apart and strains of up to 3.7%. Other forms, in r²SCAN: 4.6 (0.02 J/m² higher).", "r²SCAN": 3.93, "PBEsol": 3.87, "LAK": 3.92}, {"member": "about 10 Å of melt-quenched TaN", "note": "The film is disordered, apart from any layering: in its most ordered slice of 16 heavy atoms, the strongest Bragg peak off the normal has 0.75 of a lattice's amplitude, against 0.71 for random places. Of its 36 N atoms, the lower lead bonds to 1 and the upper to 4. Other samples, in r²SCAN: 5.63 (0.17 J/m² higher) and 5.42 (0.29 J/m² higher).", "r²SCAN": 5.51, "PBEsol": 5.12, "LAK": 5.85}, {"member": "about 10 Å of melt-quenched TiN", "note": "The film is disordered, apart from any layering: in its most ordered slice of 16 heavy atoms, the strongest Bragg peak off the normal has 0.79 of a lattice's amplitude, against 0.71 for random places. Of its 39 N atoms, the lower lead bonds to 3 and the upper to 6. Other samples, in r²SCAN: 6.46 (0.36 J/m² higher) and 6.03 (0.50 J/m² higher).", "r²SCAN": 6.14, "PBEsol": 5.74, "LAK": 6.32}, {"member": "one sheet of graphene", "note": "3:16:3 cells of NiSi:C:NiSi, with their closest rows (zigzag in the sheet) 10° apart and strains of up to 1.9%. In r²SCAN, PBEsol and LAK: a crystal's potential in the slab strays from its bulk's by over 0.15 eV somewhere, so the slab may be too short.", "r²SCAN": 4.69, "PBEsol": 4.2, "LAK": 5.11}, {"member": "one sheet of h-BN", "note": "3:16:3 cells of NiSi:BN:NiSi, with their closest rows (zigzag in the sheet) 10° apart and strains of up to 2.0%. The h-BN is buckled or distorted, with its atoms 0.3 Å from its crystal's sites on average, and up to 0.8 Å. Other forms, in r²SCAN: 50.5 (0.03 J/m² higher).", "r²SCAN": 31.6, "PBEsol": 24.5, "LAK": 37.2}], "agreement": {"margin": 0.02, "all methods": {"on_each_member's_sign": {"agree": 13, "disagree": 0}, "on_each_pair's_order": {"agree": 70, "disagree": 8}}, "PBEsol against r²SCAN": {"on_each_member's_sign": {"agree": 13, "disagree": 0}, "on_each_pair's_order": {"agree": 71, "disagree": 7}, "mean_difference": -1.0, "mean_absolute_difference_as_percent_of_the_mean_size": 15.0, "mean_absolute_difference_in_changes_between_members_as_percent_of_their_mean_size": 27.2}, "LAK against r²SCAN": {"on_each_member's_sign": {"agree": 12, "disagree": 0}, "on_each_pair's_order": {"agree": 65, "disagree": 1}, "mean_difference": 0.654, "mean_absolute_difference_as_percent_of_the_mean_size": 9.7, "mean_absolute_difference_in_changes_between_members_as_percent_of_their_mean_size": 18.5}}}, {"quantity": "the work of adhesion (the least, where several interfaces were parted), in J/m²", "methods_and_checks": ["Plane-wave DFT, at 0 K, with the other methods as single points. Works of adhesion missed our lab check, on 12 similar pairs, nearly all with Cu. Clean cells at 0 K differed from the measurements, most of which were made hot, by 99% of their size on average (10 too high)."], "members": [{"member": "4 atomic planes of Mo(110)", "note": "3:13:3 cells of NiSi:Mo:NiSi, with their closest rows 1° apart and strains of up to 3.3%.", "r²SCAN": 3.98, "PBEsol": 4.22, "RPBE": 3.34}, {"member": "4 atomic planes of Ru(0001)", "note": "3:13:3 cells of NiSi:Ru:NiSi, with their closest rows 3° apart and strains of up to 2.8%.", "r²SCAN": 4.18, "PBEsol": 4.48, "RPBE": 3.48}, {"member": "4 atomic planes of Ta(110)", "note": "3:11:3 cells of NiSi:Ta:NiSi, with their closest rows 7° apart and strains of up to 1.1%.", "r²SCAN": 4.23, "PBEsol": 4.36, "RPBE": 3.56}, {"member": "4 atomic planes of Ti(0001)", "note": "1:4:1 cells of NiSi:Ti:NiSi, with their closest rows 13° apart and strains of up to 3.4%. The Ti is partly rebuilt, with its atoms 0.9 Å from its crystal's sites on average, and up to 1.2 Å.", "r²SCAN": 4.53, "PBEsol": 4.71, "RPBE": 3.87}, {"member": "4 atomic planes of TiN(001)", "note": "5:16:5 cells of NiSi:TiN:NiSi, with their closest rows of metal or Si atoms 3° apart and strains of up to 3.0%. The lower NiSi is distorted. In each repeat 1 Ni site, 1.7 Å beneath its perfect face, has no such atom within 0.8 Å. The nearest Ni to it is 0.82 Å away, and 0.8 Å further out. The upper NiSi is distorted. In each repeat 1 Ni site, 1.7 Å beneath its perfect face, has no such atom within 0.8 Å. The nearest Ni to it is 0.81 Å away, and 0.8 Å further out.", "r²SCAN": 1.3, "PBEsol": 1.46, "RPBE": 0.79}, {"member": "7 atomic planes of N-terminated TiN(111)", "note": "4:15:4 cells of NiSi:TiN:NiSi, with their closest rows of metal or Si atoms 5° apart and strains of up to 3.7%.", "r²SCAN": 2.54, "PBEsol": 2.99, "RPBE": 1.77}, {"member": "7 atomic planes of N-terminated rock-salt TaN(111)", "note": "3:10:3 cells of NiSi:TaN:NiSi, with their closest rows of metal or Si atoms 7° apart and strains of up to 2.3%. At the TaN's face with the lower NiSi, 1 of the outer plane's 10 Ta atoms in a repeat lies 1.1 Å out from its site, beyond the outer N plane's mean height. At the TaN's face with the upper NiSi, 1 of the outer plane's 10 Ta atoms in a repeat lies 1.1 Å out from its site, beyond the outer N plane's mean height. The TaN is partly rebuilt, with its atoms 0.3 Å from its crystal's sites on average, and up to 1.1 Å. Its work is counted to the lower of two forms of the bare TaN, rebuilt or as cut, and so needn't be that of a quick cleavage. No cut within the TaN was tried, and one may be weaker.", "r²SCAN": 1.48, "PBEsol": 1.78, "RPBE": 0.87}, {"member": "7 atomic planes of Ta-terminated rock-salt TaN(111)", "note": "3:10:3 cells of NiSi:TaN:NiSi, with their closest rows of metal or Si atoms 7° apart and strains of up to 2.3%. These values are for the TaN's ideal Ta face. The lowest form that we found with N moved out from beneath such a face (2 N at the lower face and 2 N at the upper face, where each plane has 10 sites) is 0.12 J/m² lower in r²SCAN (1.4% of the two interfaces' summed works). Single points by PBEsol find no clear gain. Parting that form where it has such N takes 3.29 J/m² in r²SCAN, counted to bare TaN that keeps the moved N, and not to the ideal bare face, which mostly lies higher.", "r²SCAN": 4.25, "PBEsol": 4.48, "RPBE": 3.62}, {"member": "7 atomic planes of Ti-terminated TiN(111)", "note": "4:15:4 cells of NiSi:TiN:NiSi, with their closest rows of metal or Si atoms 5° apart and strains of up to 3.7%.", "r²SCAN": 4.21, "PBEsol": 4.42, "RPBE": 3.58}, {"member": "one sheet of graphene", "note": "3:16:3 cells of NiSi:C:NiSi, with their closest rows (zigzag in the sheet) 10° apart and strains of up to 1.9%.", "r²SCAN+rVV10": 0.45, "rev-vdW-DF2": 0.35, "vdW-DF-cx": 0.57}, {"member": "one sheet of h-BN", "note": "3:16:3 cells of NiSi:BN:NiSi, with their closest rows (zigzag in the sheet) 10° apart and strains of up to 2.0%. The h-BN is buckled or distorted, with its atoms 0.3 Å from its crystal's sites on average, and up to 0.8 Å.", "r²SCAN+rVV10": 0.55, "rev-vdW-DF2": 0.4, "vdW-DF-cx": 0.51}], "agreement": {"margin": 0.05, "all methods": {"on_each_member's_sign": {"agree": 11, "disagree": 0}, "on_each_pair's_order": {"agree": 30, "disagree": 3, "too_close_to_tell": 4}}, "PBEsol against r²SCAN": {"on_each_member's_sign": {"agree": 9, "disagree": 0}, "on_each_pair's_order": {"agree": 30, "disagree": 0, "too_close_to_tell": 6}, "mean_difference": 0.244, "mean_absolute_difference_as_percent_of_the_mean_size": 7.2, "mean_absolute_difference_in_changes_between_members_as_percent_of_their_mean_size": 7.9}, "RPBE against r²SCAN": {"on_each_member's_sign": {"agree": 9, "disagree": 0}, "on_each_pair's_order": {"agree": 31, "disagree": 0, "too_close_to_tell": 5}, "mean_difference": -0.647, "mean_absolute_difference_as_percent_of_the_mean_size": 19.0, "mean_absolute_difference_in_changes_between_members_as_percent_of_their_mean_size": 5.7}}}, {"quantity": "the least rigid work of separation that was found, in J/m²", "methods_and_checks": ["Plane-wave DFT, at 0 K, with the other methods as single points. Each quenched film is another random sample. In our first ten, a film's three samples spanned a median 19% in resistance, and 5% (but up to 42%) in rigid work. So a difference of that size between members may be chance, however well the methods agree on it. The stack is parted at the weakest rigid cut that was found, which may run through the film, along one of its faces or just inside a lead. The rigid work of separation leaves each half's atoms as they were. Works of adhesion missed our lab check, on 12 similar pairs, nearly all with Cu. Clean cells at 0 K differed from the measurements, most of which were made hot, by 99% of their size on average (10 too high)."], "members": [{"member": "about 10 Å of melt-quenched TaN", "note": "The film is disordered, apart from any layering: in its most ordered slice of 16 heavy atoms, the strongest Bragg peak off the normal has 0.75 of a lattice's amplitude, against 0.71 for random places. Of its 36 N atoms, the lower lead bonds to 1 and the upper to 4. The cut parts the whole film cleanly from the upper lead. Other samples, in r²SCAN: 3.32 and 3.96.", "r²SCAN": 3.51, "PBEsol": 3.67, "RPBE": 2.87}, {"member": "about 10 Å of melt-quenched TiN", "note": "The film is disordered, apart from any layering: in its most ordered slice of 16 heavy atoms, the strongest Bragg peak off the normal has 0.79 of a lattice's amplitude, against 0.71 for random places. Of its 39 N atoms, the lower lead bonds to 3 and the upper to 6. The cut parts the whole film cleanly from the upper lead. Other samples, in r²SCAN: 3.00 and 3.23.", "r²SCAN": 3.15, "PBEsol": 3.32, "RPBE": 2.48}], "agreement": {"margin": 0.05, "all methods": {"on_each_member's_sign": {"agree": 2, "disagree": 0}, "on_each_pair's_order": {"agree": 1, "disagree": 0}}, "PBEsol against r²SCAN": {"on_each_member's_sign": {"agree": 2, "disagree": 0}, "on_each_pair's_order": {"agree": 1, "disagree": 0}, "mean_difference": 0.165, "mean_absolute_difference_as_percent_of_the_mean_size": 5.0, "mean_absolute_difference_in_changes_between_members_as_percent_of_their_mean_size": 2.8}, "RPBE against r²SCAN": {"on_each_member's_sign": {"agree": 2, "disagree": 0}, "on_each_pair's_order": {"agree": 1, "disagree": 0}, "mean_difference": -0.655, "mean_absolute_difference_as_percent_of_the_mean_size": 19.7, "mean_absolute_difference_in_changes_between_members_as_percent_of_their_mean_size": 8.3}}}]}